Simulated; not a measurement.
{"formula": "RbClO4", "space_group": "Pnma", "property": "Seebeck coefficient against doping and temperature", "of": {"carriers": "holes"}, "method": {"name": "Boltzmann equation at a constant relaxation time, on HSE06's bands with spin–orbit coupling, as our own script fitted them to its levels and r²SCAN's", "program": "The DFT code and BoltzTraP2 26.3.1", "known_error": "In our only tests with gaps over 1 eV in r²SCAN, on three oxides and TiCoSb, whose gaps reach 2.2 eV, it fell short of all 14 measured coefficients, typically by a third. Our checks add no k-points between the lines that a note describes, so a value can occasionally be off by several times what they show, above all where many bands cross near an edge, as in a supercell."}, "notes": ["Each mass is that of one parabolic band with as many holes and the same conductivity or Seebeck coefficient.", "The values without an axis are for grains of all orientations side by side.", "While one sign of carrier conducts, the coefficient depends on how the relaxation time changes with energy, and not on its length. The second set of values has scattering in proportion to the density of states, which in doped crystals missed measurements by more, nearly always falling short, and sometimes had the wrong sign.", "Doping only moves the Fermi level in the static crystal's bands, which is crude at 10²¹ per cm³. Phonon drag and polarons are left out, and whether the crystal can be so doped or so heated isn't calculated.", "The remaining notes are on the crystal's structure and ground state.", "The gap in r²SCAN is typically 20 to 30% too narrow, by our tests."], "caution": "Some of these results are doubtful; see the notes after them.", "values": {"net_doping_per_cm3": [1e+18, 1e+19, 1e+20, 1e+21], "seebeck_coefficient_microvolt_per_K": {"300 K": [838, 639, 441, 246], "600 K": [909, 710, 512, 314], "900 K": [934, 736, 537, 339]}, "seebeck_coefficient_with_scattering_by_density_of_states_microvolt_per_K": {"300 K": [790, 592, 394, 201], "600 K": [891, 693, 495, 299], "900 K": [933, 735, 536, 339]}, "seebeck_coefficient_by_axis_microvolt_per_K": {"a": {"300 K": [859, 661, 462, 264], "600 K": [914, 716, 517, 319], "900 K": [939, 741, 542, 344]}, "b": {"300 K": [834, 636, 438, 244], "600 K": [914, 716, 518, 320], "900 K": [939, 741, 542, 344]}, "c": {"300 K": [830, 632, 434, 238], "600 K": [898, 699, 501, 303], "900 K": [923, 725, 526, 328]}}, "conductivity_over_relaxation_time_1e18_per_ohm_m_s": {"300 K": [0.0012, 0.012, 0.12, 1.1], "600 K": [0.0007, 0.007, 0.07, 0.68], "900 K": [0.00052, 0.0052, 0.052, 0.51]}, "conductivity_over_relaxation_time_by_axis_1e18_per_ohm_m_s": {"a": {"300 K": [0.00068, 0.0068, 0.067, 0.65], "600 K": [0.00042, 0.0042, 0.042, 0.41], "900 K": [0.00032, 0.0032, 0.032, 0.32]}, "b": {"300 K": [0.0017, 0.017, 0.17, 1.5], "600 K": [0.00098, 0.0098, 0.098, 0.95], "900 K": [0.00075, 0.0075, 0.075, 0.74]}, "c": {"300 K": [0.0013, 0.013, 0.13, 1.2], "600 K": [0.00069, 0.0069, 0.069, 0.67], "900 K": [0.00049, 0.0049, 0.049, 0.48]}}, "fermi_level_below_the_valence_band_top_eV": {"300 K": [-0.2, -0.14, -0.08, -0.02], "600 K": [-0.46, -0.34, -0.22, -0.1], "900 K": [-0.73, -0.55, -0.38, -0.19]}, "conductivity_mass_in_electron_masses": {"300 K": [23, 23, 23, 25], "600 K": [40, 40, 40, 42], "900 K": [54, 54, 54, 55]}, "seebeck_mass_in_electron_masses": {"300 K": [14, 14, 14, 14], "600 K": [12, 12, 12, 12], "900 K": [10, 10, 10, 9.9]}, "highest_power_factor_over_relaxation_time_1e10_W_per_m_K2_s": {"300 K": 6.8, "600 K": 6.7, "900 K": 5.9}, "doping_at_that_power_factor_per_cm3": {"300 K": 1e+21, "600 K": 1e+21, "900 K": 1e+21}, "seebeck_coefficient_at_that_power_factor_microvolt_per_K": {"300 K": 246, "600 K": 314, "900 K": 339}, "gap_of_these_bands_eV": 7.85}, "structure": {"cell": {"a": 9.263, "b": 5.772, "c": 7.482}, "sites": [["Rb", "4c", 0.182, 0.25, 0.1608], ["Cl", "4c", 0.0685, 0.25, 0.6901], ["O", "4c", 0.1859, 0.25, 0.5623], ["O", "4c", 0.4312, 0.25, 0.9005], ["O", "8d", 0.0799, 0.0455, 0.8028]], "relaxed_in": "r²SCAN", "starting_structure": "a measured one from the Crystallography Open Database"}, "ground_state": {"method": "r²SCAN", "program": "dft", "energy_above_hull_meV_per_atom": 19, "magnetic_order": "none"}, "notes_on_the_results": {"notes": ["The holes are so heavy that they may hop rather than move in bands, which the calculation assumes.", "The bands are r²SCAN's, corrected by a fit to HSE06's own levels at 36 k-points. Near the edges the fit misses a point that is left out of it by about 1 meV, on average.", "The bands have a gap of 7.85 eV, against a gap of 6.65 eV in r²SCAN with spin–orbit coupling.", "Within 0.3 eV of their top, the valence bands have maxima at the zone-boundary point k = (0.5, 0, 0.5) (one valley, shared by 2 bands), at the zone-boundary point k = (0.5, 0, 0) (one valley, shared by 2 bands, 0.05 eV lower), at the zone-boundary point k = (0.5, 0.5, 0.5) (one valley, 0.06 eV lower), at Γ (one valley, 0.08 eV lower) and further off at other points. Here k is in the reciprocal axes of the conventional cell. Valleys with a barrier of under 15 meV between them count as one. Where two bands cross, the interpolation can make the crossing look like a valley.", "The sums count the calculated bands' states within 1.2 eV of the band edges, with BoltzTraP2's limit on the Fermi function's argument (fd._FD_XMAX) set to 60. For the second set, our script finds the mean squared velocity at each energy in bins of 0.005 meV, on up to eight randomly shifted k-meshes.", "BoltzTraP2 interpolated the bands from 226 k-points that symmetry leaves distinct, and misses further points near the edges by about 1 meV. The crystal's lattice planes lie up to 9.3 Å apart, so each k-point near a band edge was put on a line of 12 across the zone, at right angles to those planes. As a check, the sums were repeated with lines of half as many, and with a Fourier series that is smoother from one line to the next, each time with other random shifts. That changes the given tables of Seebeck coefficients and conductivities by 5% or less, with a coefficient's size taken as at least 86 μV/K and at most 500.", "The highest power factor is sought among the dopings of 10¹⁷ to 10²¹ per cm³ that give the coefficient the carriers' own sign, and leave the Fermi level within 0.5 eV of the gap. At 300, 600 and 900 K it is still rising at one of those limits."]}, "run_times": {"this_property": ["r²SCAN+SOC single point with band energies, 5 runs (24 atoms, 24 k-points): from 18 s (bands at 4 k-points) to 53 s (bands at 57 k-points) on 16 vCPUs, summing to 2.5 min.", "Gaussian-process model of a hybrid's correction to the bands, 3 runs: 1 to 2 s each on 4 vCPUs (Intel Xeon), summing to 4 s.", "HSE06+SOC single point with band energies, 3 runs (24 atoms, 12 k-points, light settings): from 57 s (bands at 9 k-points) to 84 s (bands at 12 k-points) on 32 vCPUs (AMD EPYC), summing to 3.4 min.", "r²SCAN+SOC single point with band energies, 2 runs (24 atoms, 24 k-points, bands at 78 k-points): 51 to 86 s each on 16 vCPUs (Intel Xeon).", "BoltzTraP2, band interpolation and Boltzmann transport, 3 runs (24 atoms, 14 bands): from 20 s (226 irreducible k-points) to 23 s (155 irreducible k-points) on 4 vCPUs (AMD EPYC), summing to 65 s.", "BoltzTraP2, band interpolation and search for valleys (24 atoms, 14 bands, 76 irreducible k-points): 3 s on 4 vCPUs (AMD EPYC).", "Together these used 3.2 vCPU-hours."]}}